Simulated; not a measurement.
{"formula": "PrAlO3", "space_group": "R-3c", "property": "lattice thermal conductivity", "of": {"temperature_K": 300}, "method": {"name": "the phonons' Boltzmann equation with three-phonon, four-phonon and isotope scattering, and wave-like tunnelling between branches, on forces from r²SCAN", "program": "Our DFT code, phono3py 4.13 and FourPhonon 1.3, with our own scripts for the force constants", "known_error": "In our test of r²SCAN near 300 K on 44 crystals that are bonded in three dimensions, it lay typically 13% above single crystals' measured values and 50% above polycrystals', and one in ten was off by a factor of 2."}, "notes": ["The crystal is taken as perfectly ordered, and any mixing of its elements on one kind of site, as in a solid solution, would usually lower the conductivity, and greatly if their masses differ widely.", "The conductivity is a mean over directions, for the perfect lattice as it is at 0 K, whether or not that survives to this temperature.", "The force constants were fitted to the forces in 96 randomly displaced supercells, with Born charges found by perturbation theory in our DFT code with r²SCAN.", "The strongest bonds set the cubic forces' share, which says little of a loosely held atom.", "The carriers' medians are weighted by the heat that each mode carries, and that of the free path needn't be the product of the other two. These medians follow whichever modes still carry the heat, so more scattering can raise them.", "Branches are counted from the lowest at each wavevector.", "The phonons' mesh has 1,215 wavevectors, and a listed mode's share of the heat is that of all its equivalent wavevectors together. The modes nearest Γ also stand for the longer waves that the mesh misses, so their shares, and those of the lowest frequencies, depend on the mesh.", "Tunnelling between branches is in the conductivity, and is left out of the shares of the heat and of the medians.", "The grains' walls are taken to scatter every phonon. The values by axis within one grain have the bulk crystal's tunnelling.", "The 4f levels of Pr, which scatter phonons and hold heat in a real crystal, are left out.", "Wavevectors q are in the reciprocal axes of the conventional cell.", "Our tests of these vibrations against measurement had no crystal with a partly filled 4f shell in the core.", "The remaining notes are on the crystal's structure and ground state.", "Pr is calculated as trivalent, with its 4f electrons held in the core, so their moment and levels are left out. Its PAW file is pslibrary's, regenerated with an added f projector that was set by agreement with VASP.", "Pr's filled 4f level can really lie above the anions' bands, and narrow the gap greatly.", "The gap in r²SCAN is usually too narrow, unless a real 4f level lies inside it."], "values": {"conductivity_W_per_m_K": 8.4, "conductivity_by_axis_W_per_m_K": {"a": 7.3, "b": 7.3, "c": 10}, "isotopically_pure_conductivity_W_per_m_K": 8.4, "conductivity_in_100_nm_grains_W_per_m_K": 6.8, "conductivity_by_axis_within_one_100_nm_grain_W_per_m_K": {"a": 6.0, "b": 6.0, "c": 8.3}, "frequency_below_which_heat_is_carried_in_100_nm_grains_cm-1": {"50%": 233, "90%": 498}, "percent_of_heat_by_the_lowest_three_branches_in_100_nm_grains": 38, "lattice_thermal_diffusivity_mm2_per_s": 2.9, "isochoric_heat_capacity_MJ_per_m3_K": 2.86, "heat_carriers": {"median_free_path_nm": 4.4, "median_speed_km_per_s": 3.5, "median_lifetime_ps": 2.1, "percent_of_heat_capacity_that_carries_half_the_heat": 5.1}, "frequency_below_which_heat_is_carried_cm-1": {"50%": 121, "90%": 479}, "percent_of_heat_by_frequency_cm-1": {"0 to 100": 46, "100 to 200": 10, "200 to 300": 12, "300 to 400": 13, "400 to 500": 12, "500 to 600": 6, "over 600": 2}, "percent_of_heat_by_branch": {"1": 17, "2": 19, "3": 13, "4": 1, "5": 1, "6": 1, "7 to 30": 47}, "modes_that_carry_the_most_heat": [{"branch": 2, "at": "q = (1/9, 0, 0)", "equivalent_wavevectors": 6, "frequency_cm-1": 34, "speed_km_per_s": 4.2, "lifetime_ps": 32, "percent_of_heat": 2.9}, {"branch": 1, "at": "q = (1/9, 0, 0)", "equivalent_wavevectors": 6, "frequency_cm-1": 33, "speed_km_per_s": 4.3, "lifetime_ps": 28, "percent_of_heat": 2.7}, {"branch": 3, "at": "q = (0, 0, 1/5)", "equivalent_wavevectors": 2, "frequency_cm-1": 41, "speed_km_per_s": 7.8, "lifetime_ps": 38, "percent_of_heat": 2.4}, {"branch": 2, "at": "q = (1/9, 0, 1/5)", "equivalent_wavevectors": 6, "frequency_cm-1": 41, "speed_km_per_s": 4.1, "lifetime_ps": 28, "percent_of_heat": 2.0}, {"branch": 3, "at": "q = (1/9, 0, 1/5)", "equivalent_wavevectors": 6, "frequency_cm-1": 71, "speed_km_per_s": 6.8, "lifetime_ps": 10, "percent_of_heat": 1.9}, {"branch": 2, "at": "q = (0, 1/9, 1/5)", "equivalent_wavevectors": 6, "frequency_cm-1": 44, "speed_km_per_s": 4.4, "lifetime_ps": 20, "percent_of_heat": 1.6}, {"branch": 1, "at": "q = (1/9, 1/9, 1/5)", "equivalent_wavevectors": 12, "frequency_cm-1": 56, "speed_km_per_s": 3.8, "lifetime_ps": 15, "percent_of_heat": 1.4}, {"branch": 1, "at": "q = (1/9, 0, 1/5)", "equivalent_wavevectors": 6, "frequency_cm-1": 35, "speed_km_per_s": 3.8, "lifetime_ps": 23, "percent_of_heat": 1.4}], "heat_capacity_weighted_anharmonic_linewidth_percent_of_frequency": 2.2, "cubic_forces_at_classical_thermal_displacements_percent_of_harmonic": 12, "four_phonon_percent_of_heat_carrying_phonons_scattering": 9, "tunnelling_percent_of_conductivity": 7}, "structure": {"cell": {"a": 5.353, "c": 12.995}, "sites": [["Pr", "6a", 0, 0, 0.25], ["Al", "6b", 0, 0, 0], ["O", "18e", 0.4585, 0, 0.25]], "relaxed_in": "r²SCAN", "starting_structure": "a calculated one from the Materials Project"}, "ground_state": {"method": "r²SCAN", "program": "our DFT code", "energy_above_hull_meV_per_atom": 0, "magnetic_order_without_4f_moments": "none"}, "notes_on_the_results": {"notes": ["The conductivity would be 10% higher without four-phonon scattering, and 3% lower in the relaxation-time approximation.", "Our own correction for the longest sound waves, which phono3py's mesh samples poorly, gives 8% of the conductivity.", "Tunnelling isn't calculated again for the mean values without four-phonon scattering, with one isotope of each element and in grains, but is held at 0.62 W/(m K).", "By the fitted force constants, the lowest optical mode at Γ is 57 cm⁻¹, with 90% of its kinetic energy on O and 10% on Pr; and the lowest mode of the waves that double the cell, at q = (0, 1/2, 1), is 84 cm⁻¹, with 84% of its kinetic energy on Pr and 16% on O.", "A separate calculation of its harmonic spectrum, by frozen waves, found no imaginary mode at its own wavevectors."]}, "run_times": {"this_property": ["Drawing of randomly displaced supercells: 2 s on 4 vCPUs (Intel Xeon).", "Our DFT code, r²SCAN single point, 98 runs: from 11 s (30 atoms, 12 k-points) to 28 s (50 atoms, 9 k-points) on 4 vCPUs (AMD EPYC), summing to 30 min.", "Our DFT code, r²SCAN single point, 2 runs (50 atoms, 16 k-points): 15 to 20 s each on 16 vCPUs (AMD EPYC).", "Our DFT code, r²SCAN DFPT permittivity and Born charges with their ground state (10 atoms, 108 k-points, 144-point k-mesh for the field's response in a reduced basis, 768-point k-mesh for the sum of the electric susceptibility): 2.6 min on 4 vCPUs (AMD EPYC).", "phono3py and FourPhonon, phonon Boltzmann transport with three-phonon scattering and randomly sampled four-phonon processes, after a fit of force constants to given forces (10 atoms, 1,215 three-phonon q-points): 2.6 min on 16 vCPUs (AMD EPYC).", "Together these used 3.1 vCPU-hours."]}}